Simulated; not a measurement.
{"formula": "AuSi2As4", "space_group": "I-42m", "property": "optical response and colour of a metal", "method": {"name": "r²SCAN", "program": "dft", "known_error": "In our tests on 21 metals, its reflectance near 633 nm missed the measured one by 4 percentage points in the median, but by 19 to 28 in copper, TiN and AuAl₂, and in an earlier test by 38 in VN."}, "notes": ["The spectrum is that of independent particles, without local fields or spin–orbit coupling. The free electrons' damping isn't calculated, but taken as 0.1 eV. The transitions between bands are smeared by 0.1 eV, and their lifetimes, which would smooth peaks and dips, are left out.", "A reflectance is a flat surface's at normal incidence, and the colour is that of its mirror reflection in daylight. They and ε are means over polarisations. The film is free-standing and has that mean ε, and the sunlight is AM1.5G. The sphere is far smaller than the wavelength, and a value for a range is a mean over photon energy. The dip is the lowest clear local minimum from 390 to 750 nm, and its place is only rough.", "The lowest plasmon is taken as the first energy at which ε₁ rises through zero with an ε₂ under 2, or under 5 if that zero is sharp. The strongest peak of energy loss can lie far higher. Over 8 eV ε₁ often grazes zero, so the plasmon can be many eV wide, and another zero could have counted. Its energy hasn't been tested against measurement."], "values": {"unscreened_plasma_energy_of_free_electrons_eV": 3.33, "least_unscreened_plasma_energy_over_polarisations_eV": 2.06, "polarisation_of_plasmon_and_onset": "across c", "lowest_plasmon_eV": 17.22, "interband_onset_eV": null, "reflectance_percent": {"450 nm": 37, "550 nm": 44, "633 nm": 42, "650 nm": 42}, "permittivity_at_633_nm": {"ε1": 9.3, "ε2": 13}, "dip_in_reflectance": {"wavelength_nm": 440, "reflectance_percent": 36}, "interband_ε2": {"0.5 eV": 20, "0.75 eV": 9.2, "1 eV": 11, "1.25 eV": 11, "1.5 eV": 11, "2 eV": 13, "3 eV": 11, "5 eV": 13}, "colour_CIELAB": {"L*": 72, "a*": -2, "b*": 6, "C*": 7}, "sunlight_absorbed_by_an_opaque_piece_percent": 57, "daylight_through_a_10_nm_film_percent": 33, "width_of_hyperbolic_range_eV": 0.0, "absorption_of_a_small_sphere_in_water_um2_per_um3": {"400 to 700 nm": 12, "700 to 1350 nm": 5.9}, "mean_interband_ε2_from_800_to_2500_nm": 11}, "structure": {"cell": {"a": 5.023, "c": 12.073}, "sites": [["Au", "2a", 0, 0, 0], ["Si", "4d", 0, 0.5, 0.25], ["As", "8i", 0.1956, 0.1956, 0.3749]], "relaxed_in": "r²SCAN", "starting_structure": "a calculated one from the Alexandria database"}, "ground_state": {"method": "r²SCAN", "program": "dft", "energy_above_hull_meV_per_atom": 122, "magnetic_order": "none"}, "notes_on_the_results": {"notes": ["The free electrons' plasma energy is 3.33 eV (3.8 across c and 2.1 along c). The plasmon is given for light polarised across c, where the crystal conducts best. That polarisation's ε₁ first rises through zero at 0.90 eV, but with an ε₂ of 13 that is too damped to count as a plasmon. The lowest zero that is sharp, or has little loss, is the plasmon at 17.22 eV.", "Up to 8 eV, the mean ε₂ of the transitions between bands has local peaks of 13 at 2.2 eV and 17 at 4.3 eV. For light polarised across c, the ε₂ of the transitions between bands is already over 1 at 0.3 eV, the lowest energy that is looked at, so no onset is given. A clear window, in which it stays under 1 just above the plasmon, is looked for only where the plasmon lies under 5 eV.", "At 633 nm, by axis, ε is 6.8 + 17i across c and 14 + 5.3i along c. Depending on the polarisation, it reflects 46% across c and 36% along c, a contrast of 10 points.", "The absorption of a small sphere of it in water has no strong, clear peak between 0.5 and 5 eV, but rises to 41 μm² per μm³ by 5 eV. The sphere's plasmon needs ε₁ near −3.5 and a small ε₂.", "From 0.64 eV to 0.89 eV, ε₁ is negative for one polarisation and positive for another, and that is the widest of several such stretches. But to count as hyperbolic it has to be larger in size than ε₂ in both, and no such range is 0.05 eV wide. Within that stretch it comes nearest at 0.76 eV, where ε is −8.9 + 13i across c and 5.8 + 9.2i along c."]}, "run_times": {"this_property": ["r²SCAN single point with independent-particle optics (7 atoms, 400 k-points, 200-point k-mesh for the optics, 89 bands, k·p interpolation between the k-points): 61 s on 4 vCPUs (Intel Xeon)."]}}